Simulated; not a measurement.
{"material": "amorphous HfAl₂O₅", "defect": "interstitial F", "method": "These results are calculated by density functional theory, in the hybrid HSE06 unless a key names another functional. The film is modelled by 6 periodic cells, with no surface, which were chosen from 8 for a low energy and a wide gap. First the learned potential PET-MAD-S 1.6 quenched them from the melt at about 70 K/ps, with springs to keep hot anions from pairing. r²SCAN then aged each by keeping whichever of over 100 local disturbances lowered it, and r²SCAN+rVV10 relaxed it to zero stress. Plain r²SCAN then relaxed its atoms once more. Each site is a random hollow of a cell. The film only relaxes about the defect, and isn't melted or annealed with it, so an impurity that was there during growth may be bonded otherwise. The search can move the defect by a bond or more, and to another place at each charge. Our plane-wave PAW DFT code relaxed each charge at fixed volume and spin, first in r²SCAN (500 eV) from distorted starts and from the neighbouring charges' structures, and then in HSE06 (450 eV) from the best of those, at the k-point (¼, ¼, ¼), with Γ too for the band edges. Spin–orbit coupling and zero-point motion are left out. Charged cells have Kumagai and Oba's correction, and vertical levels that of Gake et al., both in our own code, with the film's dielectric constants from perturbation theory in r²SCAN, at Γ in one to three of its cells.", "known_error": "In our tests, mostly on vacancies, H and main-group guests in oxides and nitrides, a site's thermodynamic level in HSE06 moved by 0.05 eV in VASP at the same structures (root mean square), by 0.2 in a cell four times as large, and by 0.2 with 60% more starts, which moved a mean of six sites by 0.1. Most hardly moved, and a few by 1 eV or more. Those starts moved HSE06's vertical levels by 0.4 eV, and formation energies in both HSE06 and r²SCAN by 0.2, apart from two sites in Si₃N₄. Where we compared them, HSE06's gaps of such cells lay from about 1.5 eV under measured ones (SiO₂ and AlN) to about 1 over (Nb₂O₅), so whether a level near an edge is in a real film's gap isn't settled.", "check_against_measurements": "In HSE06, eleven vertical levels in amorphous oxides were 0.9 eV from measured absorption, photoemission and detrapping energies (root mean square), which misses our bar of 0.6, though an absorption also has the attraction that these leave out. The error in a change was 1.2 eV, against 2.1 for predicting none. HSE06's thermodynamic levels in two silicate glasses failed against redox potentials in melts: under 80% of pairs were in order, and changes were worse than predicting none. A melt compensates each charge and these cells don't, and the errors follow the defect's charge, by about 1 eV for each unit.", "definitions": "A level is the Fermi level at which two relaxed charges are equal in energy, whatever barrier lies between them. A vertical level keeps the atoms of its first charge, and has no attraction between electron and hole. Each method's edges are its own highest filled and lowest empty levels of the same cell with nothing added. They can be tail states, and they and the film's own traps can lie on the miscoordinated atoms that a fast quench leaves. U is the level at which a charge gains an electron less that at which it loses one. It is given only at sites where every carrier is on or beside the defect, so its mean needn't be the difference of the mean levels. A carrier counts as spread if under about half of it lies in a sphere of 15 atoms' volume. So small a cell can't hold a shallow, hydrogen-like state. A state with no unpaired electron is spin-restricted. Each method has its own state of each charge, which is the lowest that it found, except that one with a spread carrier has to be 0.7 eV lower to count, and one with a carrier trapped elsewhere 0.5 eV. Charges that weren't tried can be lower, as the film itself can trap further carriers. A bond is any contact within 0.45 Å of the covalent radii's sum that no third atom bridges at over 80°. Formation energies have the Fermi level at the method's own valence edge, and exchange atoms with F₂ molecules. They leave out what the glass itself gained, where undoing the defect shows a gain. An atom's spin or share is that in its Voronoi cell.", "charges_tried": ["0", "−1"], "site": "5 of 6", "place_angstrom": [1.05, 7.67, 8.25], "the_host_cells_atoms_by_number_of_bonds_in_r2scan": {"Al": {"4": 15, "5": 12, "6": 1}, "Hf": {"5": 1, "6": 10, "7": 3}, "O": {"2": 6, "3": 56, "4": 8}}, "structure_before_relaxing_made_from_the_r2scan_host": {"lattice_angstrom": [[10.618, 0.159, -0.004], [0.159, 11.308, 0.23], [-0.005, 0.229, 10.898]], "positions_angstrom": {"Al1": [0.99, 9.96, 5.15], "Al2": [2.52, 11.26, 3.13], "Al3": [4.6, 9.72, 4.42], "Al4": [9.24, 10.96, 9.61], "Al5": [4.25, 2.27, 3.97], "Al6": [3.45, 5.4, 7.94], "Al7": [0.37, 10.29, 1.71], "Al8": [7.95, 9.86, 1.03], "Al9": [1.33, 5.86, 6.26], "Al10": [2.02, 4.98, 10.68], "Al11": [8.77, 0.58, 6.3], "Al12": [4.76, 6.37, 10.6], "Al13": [8.96, 1.45, 0.62], "Al14": [5.3, 5.09, 2.77], "Al15": [1.32, 0.73, 10.4], "Al16": [6.18, 1.04, 2.01], "Al17": [0.28, 8.64, 10.12], "Al18": [4.34, 3.21, 1.13], "Al19": [1.11, 1.17, 5.49], "Al20": [1.08, 3.37, 8.15], "Al21": [9.32, 8.65, 3.55], "Al22": [3.36, 9.65, 9.55], "Al23": [10.14, 5.83, 8.77], "Al24": [3.46, 7.29, 4.1], "Al25": [6.49, 0.38, 4.96], "Al26": [2.28, 7.64, 0.85], "Al27": [2.99, 8.5, 6.92], "Al28": [2.62, 1.19, 8.22], "Hf29": [7.99, 7.47, 10.2], "Hf30": [9.93, 8.75, 7.07], "Hf31": [6.82, 5.94, 7.63], "Hf32": [9.13, 1.92, 3.62], "Hf33": [6.51, 9.34, 7.4], "Hf34": [1.32, 2.82, 2.35], "Hf35": [6.52, 7.05, 4.59], "Hf36": [5.72, 0.67, 9.84], "Hf37": [5.57, 2.73, 7.17], "Hf38": [8.48, 2.88, 8.6], "Hf39": [5.12, 9.12, 1.51], "Hf40": [1.18, 5.87, 3.1], "Hf41": [9.1, 4.32, 5.71], "Hf42": [8.8, 5.41, 2.33], "O43": [9.84, 7.03, 2.91], "O44": [-0.4, 8.75, 5.03], "O45": [10.76, 5.18, 5.09], "O46": [4.16, 9.29, 8.01], "O47": [4.97, 4.94, 0.99], "O48": [6.89, 5.74, 3.03], "O49": [3.45, 5.52, 9.72], "O50": [10.42, 11.64, 10.9], "O51": [6.49, 10.65, 1.79], "O52": [8.18, 5.79, 0.59], "O53": [8.33, 10.14, 6.82], "O54": [2.52, 7.51, 2.63], "O55": [5.89, 7.5, 6.52], "O56": [1.64, 2.17, 9.41], "O57": [6.76, 1.24, 6.45], "O58": [10.59, 6.75, 7.27], "O59": [5.05, 4.78, 7.62], "O60": [10.23, 1.65, 1.87], "O61": [4.64, 5.96, 4.13], "O62": [2.31, 4.28, 3.22], "O63": [3.49, 8.68, 5.24], "O64": [6.07, 6.77, 9.51], "O65": [2.81, 6.82, 7.22], "O66": [4.97, 3.37, 2.82], "O67": [10.62, 11.42, 5.97], "O68": [7.7, 8.43, 4.06], "O69": [5.77, 10.23, 5.6], "O70": [8.99, 0.97, 8.14], "O71": [7.84, 5.96, 5.76], "O72": [7.95, 7.96, 8.06], "O73": [8.13, 0.37, 4.42], "O74": [9.1, 2.97, 10.39], "O75": [4.14, 7.57, 0.55], "O76": [10.39, 9.83, 8.73], "O77": [0.83, 8.78, 0.91], "O78": [2.26, -0.05, 4.84], "O79": [2.14, 8.4, 9.92], "O80": [8.38, 5.52, 8.87], "O81": [8.55, 3.84, 3.77], "O82": [9.14, 2.3, 5.74], "O83": [1.06, 10.2, 3.36], "O84": [5.16, 8.28, 3.45], "O85": [6.88, 8.38, 0.8], "O86": [0.81, 4.68, 9.48], "O87": [9.29, 9.92, 2.24], "O88": [1.63, 1.9, 6.98], "O89": [1.64, 6.0, 0.91], "O90": [4.33, 1.43, 8.38], "O91": [7.76, 1.75, 1.97], "O92": [5.18, 1.71, 0.68], "O93": [10.57, 4.48, 2.12], "O94": [4.48, 10.43, 10.74], "O95": [1.75, 0.12, 1.15], "O96": [4.0, 10.35, 2.89], "O97": [7.82, 0.41, 10.65], "O98": [10.08, 7.26, 9.83], "O99": [0.55, 2.11, 4.11], "O100": [2.31, 11.07, 9.36], "O101": [10.04, 3.94, 7.63], "O102": [2.12, 4.47, 7.22], "O103": [8.93, 9.39, 10.57], "O104": [7.35, 3.9, 7.08], "O105": [2.63, 3.32, 0.68], "O106": [5.53, 1.03, 3.66], "O107": [4.38, 2.61, 5.63], "O108": [2.01, 6.57, 4.81], "O109": [2.95, 1.66, 2.95], "O110": [6.58, 10.49, 9.0], "O111": [6.56, 2.34, 9.05], "O112": [1.36, 9.09, 6.71], "F113": [1.05, 7.67, 8.25]}}, "gap_in_hse06_ev": 5.74, "gap_in_r2scan_ev": 4.64, "levels": [{"charges": "0/−1", "above_valence_edge_in_hse06_ev": 0.92, "below_conduction_edge_in_hse06_ev": 4.82, "above_valence_edge_in_r2scan_ev": 0.19, "notes_on_hse06": ["Here a carrier lies mainly on the film's atoms beyond the defect's first neighbours at charge 0, in a trap that the film has anyway or that the defect made."]}], "states_in_hse06": [{"charge": "0", "unpaired_electrons": 1, "carriers": "some trapped elsewhere in the film", "lowest_of_the_charges_tried_at_fermi_levels": "below 0.92 eV", "formation_energy_in_hse06_ev": -1.6, "formation_energy_in_r2scan_ev": -1.98, "bonds_of_the_added_F": "Al at 1.90, Al at 2.00 Å", "atoms_with_most_spin": [{"atom": "O47", "spin": 0.64, "from_the_added_atom_angstrom": 5.7, "bonds": "Al at 1.76, Al at 1.78 Å"}, {"atom": "O75", "spin": 0.35, "from_the_added_atom_angstrom": 4.6, "bonds": "Al at 1.73, Al at 1.75 Å"}], "unpaired_electrons_tried_in_either_method": [1], "starts": {"HSE06": 2, "r²SCAN": 22}, "largest_force_ev_per_angstrom": 0.032, "relaxed_positions_of_atoms_that_moved_over_0.15_angstrom": {"Al4": [8.85, 10.89, 9.47], "Al5": [4.26, 2.42, 3.86], "Al12": [4.94, 5.97, 10.47], "Al14": [5.24, 5.22, 2.78], "Al17": [0.07, 8.73, 10.09], "Al18": [4.38, 3.03, 0.98], "Al22": [3.46, 9.6, 9.74], "Al26": [2.18, 7.65, 1.08], "Hf40": [1.16, 5.79, 3.22], "O47": [5.46, 4.13, 0.08], "O51": [6.54, 10.53, 2.0], "O66": [4.9, 3.51, 2.62], "O75": [4.73, 5.95, 1.28], "O76": [10.18, 9.87, 8.68], "O77": [0.89, 8.83, 0.75], "O79": [3.62, 8.48, 11.19], "O92": [5.2, 1.49, 0.68], "O94": [4.73, 10.56, 10.67], "O107": [4.44, 2.76, 5.52], "O110": [6.94, 10.55, 8.96], "F113": [1.83, 8.5, 9.42]}}, {"charge": "−1", "unpaired_electrons": 0, "lowest_of_the_charges_tried_at_fermi_levels": "above 0.92 eV", "formation_energy_in_hse06_ev": -0.69, "formation_energy_in_r2scan_ev": -1.78, "correction_included_in_hse06_ev": 0.02, "bonds_of_the_added_F": "Al at 1.86, Al at 2.02 Å", "unpaired_electrons_tried_in_either_method": [0], "starts": {"HSE06": 1, "r²SCAN": 13}, "largest_force_ev_per_angstrom": 0.022, "relaxed_positions_of_atoms_that_moved_over_0.15_angstrom": {"Al4": [8.81, 10.87, 9.45], "Al5": [4.25, 2.55, 3.81], "Al12": [5.0, 5.99, 10.6], "Al14": [5.28, 5.35, 2.63], "Al16": [6.2, 0.87, 2.01], "Al17": [0.06, 8.76, 10.09], "Al18": [4.46, 3.08, 0.87], "Al22": [3.46, 9.63, 9.75], "Al24": [3.51, 7.25, 4.24], "Al25": [6.39, 0.51, 4.92], "Al26": [2.12, 7.67, 1.14], "Hf39": [5.09, 8.89, 1.5], "Hf40": [1.2, 5.74, 3.27], "O47": [5.42, 4.14, -0.03], "O49": [3.39, 5.73, 9.79], "O51": [6.5, 10.45, 2.01], "O54": [2.47, 7.47, 2.82], "O62": [2.33, 4.16, 3.31], "O66": [4.88, 3.63, 2.54], "O75": [4.89, 6.47, 1.33], "O76": [10.16, 9.89, 8.66], "O79": [3.47, 8.58, 11.21], "O92": [5.19, 1.46, 0.67], "O94": [4.8, 10.47, 10.66], "O100": [2.38, 11.06, 9.51], "O106": [5.52, 1.24, 3.6], "O107": [4.47, 2.81, 5.5], "O108": [2.12, 6.43, 4.94], "O110": [6.95, 10.55, 8.94], "F113": [1.78, 8.55, 9.39]}}]}